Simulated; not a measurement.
{"formula": "PtO(PO4)", "space_group": "C2/c", "property": "band gap", "method": {"name": "HSE06, without phonons or spin–orbit coupling, but for the values that name the coupling", "program": "dft", "known_error": "In our tests HSE06 closed several narrow gaps, of up to 0.3 eV, and an optical one of 0.75 eV. A zero can also be false where the real crystal has a lower symmetry."}, "notes": ["The calculation keeps the crystal's symmetry, so it could miss a gap that needs orbitals or charges to order, or atoms to pair."], "values": {"band_gap_eV": 0.0, "band_gap_with_spin_orbit_eV": 0.0}, "structure": {"cell": {"a": 7.186, "b": 7.204, "c": 7.126, "beta": 119.67}, "sites": [["Pt", "4a", 0, 0, 0], ["P", "4e", 0, 0.3814, 0.25], ["O", "4e", 0, 0.9014, 0.25], ["O", "8f", 0.0173, 0.2665, 0.439], ["O", "8f", 0.1871, 0.479, 0.8341]], "relaxed_in": "r²SCAN", "starting_structure": "a calculated one from the Alexandria database"}, "ground_state": {"method": "r²SCAN", "program": "dft", "energy_above_hull_meV_per_atom": 108, "band_gap_eV": 0.0, "band_gap_with_spin_orbit_eV": 0.0, "magnetic_order": "none"}, "notes_on_the_results": {"notes": ["The valence and conduction bands overlap, by at least 0.16 eV.", "When HSE06 is made self-consistent with spin–orbit coupling, any gap is still under 0.05 eV.", "The remaining notes are on the crystal's structure and ground state.", "Spin–orbit coupling takes the ground state's density of states at the Fermi level from 0.22 to 0.12 per eV per atom."]}, "run_times": {"this_property": ["HSE06 single point with band energies (14 atoms, 128 k-points, bands at 9 k-points): 29 s on 16 vCPUs (AMD EPYC).", "HSE06 single point (14 atoms, 128 k-points): 20 s on 16 vCPUs (AMD EPYC).", "HSE06+SOC single point with band energies (14 atoms, 128 k-points, bands at 1 k-point): 2.2 min on 32 vCPUs (AMD EPYC).", "Together these used 83 vCPU-minutes."]}}